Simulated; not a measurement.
{"formula": "C28H29NO5", "space_group": "P1", "property": "electric field gradients and quadrupole couplings", "method": {"name": "r²SCAN+rVV10", "program": "dft", "known_error": "In our tests on 74 crystals, 83 quadrupole couplings of various elements lay typically 10% from the measured ones, and within 25% four times in five, though small ones can be far off."}, "notes": ["The gradients are for atoms at rest. Vzz is the tensor's principal value of largest size. A coupling is the size of eQVzz/h, for the isotope's tabulated quadrupole moment Q (Stone, IAEA, INDC(NDS)-0833, 2021). A site's number counts its element's sites in the structure's order.", "Our tests had no ²H, and no ¹⁴N in a molecule. Where water or a CH₃, NH₃ or NH₄ group turns, a measured coupling is an average, and can be far smaller.", "The remaining notes are on the crystal's structure and ground state.", "In a crystal of molecules, the gap in r²SCAN+rVV10 was typically 35 to 45% narrower than by G₀W₀ in our tests."], "caution": "Some of these results are doubtful; see the notes after them.", "values": {"sites": {"C1": {"Vzz_1e21_V_per_m2": 3.69, "asymmetry": 0.42}, "C2": {"Vzz_1e21_V_per_m2": 2.44, "asymmetry": 0.66}, "C3": {"Vzz_1e21_V_per_m2": 3.4, "asymmetry": 0.99}, "C4": {"Vzz_1e21_V_per_m2": 0.36, "asymmetry": 0.25}, "C5": {"Vzz_1e21_V_per_m2": 2.71, "asymmetry": 0.6}, "C6": {"Vzz_1e21_V_per_m2": -2.74, "asymmetry": 0.58}, "C7": {"Vzz_1e21_V_per_m2": 1.89, "asymmetry": 0.35}, "C8": {"Vzz_1e21_V_per_m2": 1.85, "asymmetry": 0.42}, "C9": {"Vzz_1e21_V_per_m2": 2.98, "asymmetry": 0.22}, "C10": {"Vzz_1e21_V_per_m2": -3.32, "asymmetry": 0.98}, "C11": {"Vzz_1e21_V_per_m2": 0.6, "asymmetry": 0.48}, "C12": {"Vzz_1e21_V_per_m2": 3.13, "asymmetry": 0.11}, "C13": {"Vzz_1e21_V_per_m2": 5.22, "asymmetry": 0.24}, "C14": {"Vzz_1e21_V_per_m2": 2.22, "asymmetry": 0.19}, "C15": {"Vzz_1e21_V_per_m2": 5.0, "asymmetry": 0.12}, "C16": {"Vzz_1e21_V_per_m2": 0.63, "asymmetry": 0.26}, "C17": {"Vzz_1e21_V_per_m2": 2.92, "asymmetry": 0.2}, "C18": {"Vzz_1e21_V_per_m2": 3.04, "asymmetry": 0.07}, "C19": {"Vzz_1e21_V_per_m2": 2.62, "asymmetry": 0.13}, "C20": {"Vzz_1e21_V_per_m2": 3.3, "asymmetry": 0.02}, "C21": {"Vzz_1e21_V_per_m2": -1.0, "asymmetry": 0.27}, "C22": {"Vzz_1e21_V_per_m2": 1.29, "asymmetry": 0.82}, "C23": {"Vzz_1e21_V_per_m2": 3.37, "asymmetry": 0.59}, "C24": {"Vzz_1e21_V_per_m2": 2.79, "asymmetry": 0.4}, "C25": {"Vzz_1e21_V_per_m2": 2.71, "asymmetry": 0.21}, "C26": {"Vzz_1e21_V_per_m2": 2.22, "asymmetry": 0.83}, "C27": {"Vzz_1e21_V_per_m2": 0.81, "asymmetry": 0.39}, "C28": {"Vzz_1e21_V_per_m2": 2.61, "asymmetry": 0.26}, "H1": {"Vzz_1e21_V_per_m2": 2.64, "asymmetry": 0.04, "isotope": "2H", "quadrupole_coupling_size_MHz": 0.182, "highest_NQR_line_MHz": 0.139}, "H2": {"Vzz_1e21_V_per_m2": 2.96, "asymmetry": 0.04, "isotope": "2H", "quadrupole_coupling_size_MHz": 0.204, "highest_NQR_line_MHz": 0.155}, "H3": {"Vzz_1e21_V_per_m2": 2.86, "asymmetry": 0.09, "isotope": "2H", "quadrupole_coupling_size_MHz": 0.198, "highest_NQR_line_MHz": 0.153}, "H4": {"Vzz_1e21_V_per_m2": 2.59, "asymmetry": 0.04, "isotope": "2H", "quadrupole_coupling_size_MHz": 0.179, "highest_NQR_line_MHz": 0.136}, "H5": {"Vzz_1e21_V_per_m2": 2.75, "asymmetry": 0.02, "isotope": "2H", "quadrupole_coupling_size_MHz": 0.19, "highest_NQR_line_MHz": 0.143}, "H6": {"Vzz_1e21_V_per_m2": 2.91, "asymmetry": 0.09, "isotope": "2H", "quadrupole_coupling_size_MHz": 0.201, "highest_NQR_line_MHz": 0.155}, "H7": {"Vzz_1e21_V_per_m2": 3.0, "asymmetry": 0.04, "isotope": "2H", "quadrupole_coupling_size_MHz": 0.207, "highest_NQR_line_MHz": 0.158}, "H8": {"Vzz_1e21_V_per_m2": 2.86, "asymmetry": 0.06, "isotope": "2H", "quadrupole_coupling_size_MHz": 0.197, "highest_NQR_line_MHz": 0.151}, "H9": {"Vzz_1e21_V_per_m2": 2.68, "asymmetry": 0.07, "isotope": "2H", "quadrupole_coupling_size_MHz": 0.185, "highest_NQR_line_MHz": 0.142}, "H10": {"Vzz_1e21_V_per_m2": 2.8, "asymmetry": 0.03, "isotope": "2H", "quadrupole_coupling_size_MHz": 0.194, "highest_NQR_line_MHz": 0.147}, "H11": {"Vzz_1e21_V_per_m2": 2.84, "asymmetry": 0.02, "isotope": "2H", "quadrupole_coupling_size_MHz": 0.196, "highest_NQR_line_MHz": 0.148}, "H12": {"Vzz_1e21_V_per_m2": 2.83, "asymmetry": 0.06, "isotope": "2H", "quadrupole_coupling_size_MHz": 0.196, "highest_NQR_line_MHz": 0.15}, "H13": {"Vzz_1e21_V_per_m2": 2.94, "asymmetry": 0.08, "isotope": "2H", "quadrupole_coupling_size_MHz": 0.203, "highest_NQR_line_MHz": 0.157}, "H14": {"Vzz_1e21_V_per_m2": 2.79, "asymmetry": 0.02, "isotope": "2H", "quadrupole_coupling_size_MHz": 0.193, "highest_NQR_line_MHz": 0.146}, "H15": {"Vzz_1e21_V_per_m2": 2.66, "asymmetry": 0.09, "isotope": "2H", "quadrupole_coupling_size_MHz": 0.184, "highest_NQR_line_MHz": 0.142}, "H16": {"Vzz_1e21_V_per_m2": 2.84, "asymmetry": 0.02, "isotope": "2H", "quadrupole_coupling_size_MHz": 0.196, "highest_NQR_line_MHz": 0.148}, "H17": {"Vzz_1e21_V_per_m2": 2.76, "asymmetry": 0.08, "isotope": "2H", "quadrupole_coupling_size_MHz": 0.191, "highest_NQR_line_MHz": 0.147}, "H18": {"Vzz_1e21_V_per_m2": 2.91, "asymmetry": 0.04, "isotope": "2H", "quadrupole_coupling_size_MHz": 0.201, "highest_NQR_line_MHz": 0.153}, "H19": {"Vzz_1e21_V_per_m2": 2.91, "asymmetry": 0.05, "isotope": "2H", "quadrupole_coupling_size_MHz": 0.201, "highest_NQR_line_MHz": 0.154}, "H20": {"Vzz_1e21_V_per_m2": 2.7, "asymmetry": 0.08, "isotope": "2H", "quadrupole_coupling_size_MHz": 0.186, "highest_NQR_line_MHz": 0.144}, "H21": {"Vzz_1e21_V_per_m2": 2.79, "asymmetry": 0.02, "isotope": "2H", "quadrupole_coupling_size_MHz": 0.193, "highest_NQR_line_MHz": 0.145}, "H22": {"Vzz_1e21_V_per_m2": 2.71, "asymmetry": 0.02, "isotope": "2H", "quadrupole_coupling_size_MHz": 0.187, "highest_NQR_line_MHz": 0.142}, "H23": {"Vzz_1e21_V_per_m2": 2.73, "asymmetry": 0.04, "isotope": "2H", "quadrupole_coupling_size_MHz": 0.188, "highest_NQR_line_MHz": 0.143}, "H24": {"Vzz_1e21_V_per_m2": 2.67, "asymmetry": 0.04, "isotope": "2H", "quadrupole_coupling_size_MHz": 0.185, "highest_NQR_line_MHz": 0.141}, "H25": {"Vzz_1e21_V_per_m2": 2.88, "asymmetry": 0.06, "isotope": "2H", "quadrupole_coupling_size_MHz": 0.199, "highest_NQR_line_MHz": 0.152}, "H26": {"Vzz_1e21_V_per_m2": 2.85, "asymmetry": 0.05, "isotope": "2H", "quadrupole_coupling_size_MHz": 0.197, "highest_NQR_line_MHz": 0.15}, "H27": {"Vzz_1e21_V_per_m2": 2.72, "asymmetry": 0.04, "isotope": "2H", "quadrupole_coupling_size_MHz": 0.188, "highest_NQR_line_MHz": 0.143}, "H28": {"Vzz_1e21_V_per_m2": 2.77, "asymmetry": 0.0, "isotope": "2H", "quadrupole_coupling_size_MHz": 0.191, "highest_NQR_line_MHz": 0.144}, "H29": {"Vzz_1e21_V_per_m2": 2.81, "asymmetry": 0.07, "isotope": "2H", "quadrupole_coupling_size_MHz": 0.194, "highest_NQR_line_MHz": 0.149}, "O1": {"Vzz_1e21_V_per_m2": 15.2, "asymmetry": 0.33, "isotope": "17O", "quadrupole_coupling_size_MHz": 9.41, "highest_NQR_line_MHz": 2.77}, "O2": {"Vzz_1e21_V_per_m2": 15.0, "asymmetry": 0.43, "isotope": "17O", "quadrupole_coupling_size_MHz": 9.31, "highest_NQR_line_MHz": 2.7}, "O3": {"Vzz_1e21_V_per_m2": -14.9, "asymmetry": 0.04, "isotope": "17O", "quadrupole_coupling_size_MHz": 9.22, "highest_NQR_line_MHz": 2.77}, "O4": {"Vzz_1e21_V_per_m2": -19.8, "asymmetry": 0.71, "isotope": "17O", "quadrupole_coupling_size_MHz": 12.2, "highest_NQR_line_MHz": 3.39}, "O5": {"Vzz_1e21_V_per_m2": -14.5, "asymmetry": 0.05, "isotope": "17O", "quadrupole_coupling_size_MHz": 9.01, "highest_NQR_line_MHz": 2.7}, "N": {"Vzz_1e21_V_per_m2": -10.8, "asymmetry": 0.06, "Vzz_axis": "at 82° to its shortest bond (to C)", "isotope": "14N", "quadrupole_coupling_size_MHz": 5.34, "highest_NQR_line_MHz": 4.08}}}, "structure": {"cell": {"a": 7.778, "b": 7.864, "c": 10.815, "alpha": 74.12, "beta": 74.99, "gamma": 62.08}, "sites": [["C", "1a", 0, 0, 0], ["C", "1a", 0.0009, 0.8338, 0.8576], ["C", "1a", 0.057, 0.4991, 0.0689], ["C", "1a", 0.0635, 0.8202, 0.1119], ["C", "1a", 0.0977, 0.9274, 0.8725], ["C", "1a", 0.1044, 0.8395, 0.4003], ["C", "1a", 0.1357, 0.0027, 0.3258], ["C", "1a", 0.2029, 0.7355, 0.5085], ["C", "1a", 0.2579, 0.0602, 0.3603], ["C", "1a", 0.2791, 0.7274, 0.1171], ["C", "1a", 0.294, 0.3074, 0.8228], ["C", "1a", 0.3249, 0.7947, 0.5413], ["C", "1a", 0.3401, 0.2695, 0.9579], ["C", "1a", 0.353, 0.958, 0.4683], ["C", "1a", 0.5407, 0.4701, 0.2202], ["C", "1a", 0.5653, 0.327, 0.3467], ["C", "1a", 0.6631, 0.7269, 0.7546], ["C", "1a", 0.6611, 0.5481, 0.8175], ["C", "1a", 0.7666, 0.7462, 0.6295], ["C", "1a", 0.7663, 0.387, 0.7554], ["C", "1a", 0.8161, 0.7453, 0.2255], ["C", "1a", 0.8461, 0.5799, 0.3431], ["C", "1a", 0.8462, 0.8468, 0.977], ["C", "1a", 0.8708, 0.5856, 0.5667], ["C", "1a", 0.8721, 0.4052, 0.6315], ["C", "1a", 0.912, 0.8673, 0.2433], ["C", "1a", 0.9553, 0.7037, 0.0952], ["C", "1a", 0.9688, 0.5991, 0.4263], ["H", "1a", 0.004, 0.13, 0.0139], ["H", "1a", 0.0328, 0.7513, 0.7829], ["H", "1a", 0.0653, 0.0857, 0.2406], ["H", "1a", 0.1177, 0.479, 0.4199], ["H", "1a", 0.1367, 0.3579, 0.8237], ["H", "1a", 0.1828, 0.6086, 0.5672], ["H", "1a", 0.228, 0.9384, 0.8128], ["H", "1a", 0.2787, 0.1869, 0.3004], ["H", "1a", 0.2948, 0.161, 0.0248], ["H", "1a", 0.3416, 0.4164, 0.7587], ["H", "1a", 0.3732, 0.1727, 0.7825], ["H", "1a", 0.4004, 0.7117, 0.6248], ["H", "1a", 0.4487, 0.0023, 0.4955], ["H", "1a", 0.4773, 0.4011, 0.4287], ["H", "1a", 0.4955, 0.2242, 0.9574], ["H", "1a", 0.5229, 0.2129, 0.3472], ["H", "1a", 0.5863, 0.5828, 0.2167], ["H", "1a", 0.5824, 0.8518, 0.8036], ["H", "1a", 0.5779, 0.5357, 0.9141], ["H", "1a", 0.6238, 0.399, 0.1361], ["H", "1a", 0.7196, 0.2574, 0.36], ["H", "1a", 0.6615, 0.8276, 0.2131], ["H", "1a", 0.7032, 0.5964, 0.4004], ["H", "1a", 0.7141, 0.8334, 0.9745], ["H", "1a", 0.7664, 0.8864, 0.58], ["H", "1a", 0.7674, 0.2468, 0.8042], ["H", "1a", 0.8216, 0.0246, 0.2333], ["H", "1a", 0.9177, 0.4357, 0.3163], ["H", "1a", 0.9548, 0.2785, 0.5837], ["O", "1a", 0.2415, 0.4515, 0.0085], ["O", "1a", 0.3332, 0.5651, 0.2072], ["O", "1a", 0.3919, 0.7943, 0.0486], ["O", "1a", 0.7997, 0.0319, 0.0063], ["O", "1a", 0.9734, 0.3932, 0.0946], ["N", "1a", 0.98, 0.785, 0.3669]], "relaxed_in": "r²SCAN+rVV10", "starting_structure": "a measured one from the Crystallography Open Database"}, "ground_state": {"method": "r²SCAN+rVV10", "program": "dft", "energy_above_hull_meV_per_atom": 205, "magnetic_order": "none"}, "notes_on_the_results": {"notes": ["By Löwdin's projections, N's p orbital along the axis of Vzz holds 1.65 electrons, and the two across it 1.16 each on average. These counts move charge from anions to cations, so they compare only between sites with like neighbours, and to about 0.03 electron. In our tests such counts followed large changes of a gradient, but not always those of about 10%.", "Where the asymmetry is near 1, Vzz's sign and axis say little.", "The remaining notes are on the crystal's structure and ground state.", "Its volume ends 6% smaller than in the measured structure from which it began. The calculation leaves out thermal and zero-point expansion."]}, "run_times": {"this_property": ["r²SCAN+rVV10 single point with electric field gradients (63 atoms, 80 k-points): 56 s on 16 vCPUs (Intel Xeon).", "r²SCAN+rVV10 single point (63 atoms, 80 k-points): 76 s on 16 vCPUs (AMD EPYC).", "Together these used 35 vCPU-minutes."]}}